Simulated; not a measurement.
{"formula": "Cs2KAlF6", "space_group": "Fm-3m", "property": "orbital make-up of the electronic states", "method": {"name": "r²SCAN, with Löwdin's projections of the states", "program": "our DFT code", "known_error": "In our tests on 61 crystals, our DFT code and VASP agreed within 0.05 eV on a centre and 1 point on a share nine times in ten, but another choice of orbitals often changes a share by 10 to 60% of itself, and typically moves a centre by 0.1 eV, or by 0.3 for an early metal's d and 0.7 for a metal's p."}, "notes": ["Our DFT code projects the states on free atoms' orbitals, made orthogonal by Löwdin's method, and our own script averages over energy, so counts and shares are approximate.", "A shell's centre is the mean energy of the middle 80% of its filled states, over all its element's atoms, and its marks are the means around their 10% and 90% points. Its count includes its share of the bonds, so a formally empty shell has one too.", "What a shell has below the lowest energy that is counted, as in the 2s bands of N, O and F, is left out, so its count can be short.", "Energies are from the valence-band top, and states are counted down to −12 eV, or −17 for Cs 5p and K 3p. A shell may have gaps between its marks, so its centre is a mean and needn't be a level. Weight in a distant band can pull a mark far out, and the centre too.", "The shares of the highest filled and the lowest empty state are means over any states that are degenerate with them. Those within 0.3 eV can differ, since a flatter band nearby can outweigh that state.", "The empty d shell of Cs isn't projected on, so the other atoms' shares take in part of that weight.", "These states are calculated without spin–orbit coupling, which would split Cs 5p.", "The remaining notes are on the crystal's structure and ground state.", "The gap of a halide in r²SCAN is typically 25 to 35% too narrow, by our tests."], "caution": "Some of these results are doubtful; see the notes after them.", "structure": {"cell": {"a": 8.865}, "sites": [["Cs", "8c", 0.25, 0.25, 0.25], ["K", "4a", 0, 0, 0], ["Al", "4b", 0.5, 0.5, 0.5], ["F", "24e", 0.294, 0, 0]], "relaxed_in": "r²SCAN", "starting_structure": "a calculated one from the Materials Project"}, "values": {"filled_shells": {"Cs 5p": {"electrons_per_atom": 5.9, "centre_eV": -4.44, "lower_mark_eV": -4.7, "upper_mark_eV": -3.1}, "K 3p": {"electrons_per_atom": 6.0, "centre_eV": -9.71, "lower_mark_eV": -9.7, "upper_mark_eV": -9.7}, "Al 3p": {"electrons_per_atom": 0.5, "centre_eV": -2.68, "lower_mark_eV": -4.6, "upper_mark_eV": -2.0}, "F 2p": {"electrons_per_atom": 5.8, "centre_eV": -1.09, "lower_mark_eV": -2.9, "upper_mark_eV": -0.1}}, "shares_within_0.3_eV_of_the_valence_band_top_percent": {"F 2p": 98, "the rest": 2}, "shares_within_0.3_eV_of_the_conduction_band_bottom_percent": {"F 2p": 1, "the rest": 99}, "shares_of_the_highest_filled_state_percent": {"F 2p": 100}, "shares_of_the_lowest_empty_state_percent": {"the rest": 100}}, "ground_state": {"method": "r²SCAN", "program": "our DFT code", "energy_above_hull_meV_per_atom": 0, "magnetic_order": "none"}, "notes_on_the_results": {"notes": ["The highest energy at which Cs 5p holds most of the states is −4.04 eV, and the next band begins 0.15 eV above that. The highest energy at which K 3p holds most of the states is −9.69 eV, and the next band begins 4.70 eV above that.", "The rest of the states lies in shells that aren't named, such as most elements' outer s, or in no orbital, as between the atoms. At the conduction-band bottom it is so large that the named shells are a poor description. Most metals' empty p shells aren't projected on, so their neighbours' counts and shares take in part of that weight."]}, "run_times": {"this_property": ["Our DFT code, r²SCAN single point with density of states (10 atoms, 5×5×5 k-mesh, 11×11×11 k-mesh for the density of states): 11 s on 16 vCPUs (Intel Xeon)."]}}